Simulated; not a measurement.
{"formula": "SnSe", "space_group": "Pnma", "property": "the gap and the moments in a hybrid functional", "method": {"name": "a hybrid functional, starting from the crystal as relaxed in r²SCAN+rVV10", "program": "dft", "settings": {"hybrid": "PBE0"}, "run_in": "PBE0", "as_run": ["The DFT code calculated the crystal as relaxed in r²SCAN+rVV10, with no atom moved, in PBE0, which has 25% exact exchange at every range, with the rest of exchange and correlation from PBE."], "in_general": "Bands and any moments are made self-consistent in the hybrid from the ground state's magnetic order, with atoms held and without spin–orbit coupling. The less a crystal screens, the more exact exchange it needs. In our tests against 125 nonmagnetic solids' measured gaps, HSE06 was mostly nearer where PBE0 gave under 5 eV, which averaged 0.5 too wide. PBE0 was nearer above. Beyond 6.5 eV both fell short. The DFT code gives the levels and the moments, and our own scripts find the band edges among them."}, "notes": ["The DFT code calculated the crystal as relaxed in r²SCAN+rVV10, with no atom moved, in PBE0, which has 25% exact exchange at every range, with the rest of exchange and correlation from PBE."], "structure": {"cell": {"a": 11.528, "b": 4.121, "c": 4.576}, "sites": [["Sn", "4c", 0.1179, 0.25, 0.1161], ["Se", "4c", 0.3536, 0.25, 0.0145]], "relaxed_in": "r²SCAN+rVV10", "starting_structure": "a calculated one from the Materials Project"}, "values": {"band_gap_by_PBE0_in_eV": 1.6}, "notes_on_the_results": {"notes": ["Band gap (PBE0): 1.60 eV, indirect, from a point near k = (0, 0, 0.33) to a point near k = (0, 0.33, 0). The least direct gap is 1.86 eV, at a point near k = (0, 0.32, 0). r²SCAN+rVV10's own gap is 0.87 eV, and its least direct gap is 1.13 eV. Here k is in the reciprocal axes of the conventional cell."]}, "run_times": {"this_calculation": ["PBE0 single point with band energies (8 atoms, 72 k-points, bands at 7 k-points): 3.3 min on 16 vCPUs (Intel Xeon)."]}}